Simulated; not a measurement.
{"formula": "HgSnSe", "space_group": "Cmcm", "property": "orbital make-up of the electronic states", "method": {"name": "r²SCAN+rVV10, with Löwdin's projections of the states", "program": "our DFT code", "known_error": "In our tests on 61 crystals, our DFT code and VASP agreed within 0.05 eV on a centre and 1 point on a share nine times in ten, but another choice of orbitals often changes a share by 10 to 60% of itself, and typically moves a centre by 0.1 eV, or by 0.3 for an early metal's d and 0.7 for a metal's p."}, "notes": ["Our DFT code projects the states on free atoms' orbitals, made orthogonal by Löwdin's method, and our own script averages over energy, so counts and shares are approximate.", "A shell's centre is the mean energy of the middle 80% of its filled states, over all its element's atoms, and its marks are the means around their 10% and 90% points. Its count includes its share of the bonds, so a formally empty shell has one too.", "Energies are from the Fermi level, and states are counted down to −17 eV. A shell may have gaps between its marks, so its centre is a mean and needn't be a level. Weight in a distant band can pull a mark far out, and the centre too.", "Densities of states are of both spins, and are converged to about 5%, except beside narrow peaks and in dips. Those at the Fermi level are averaged over about 0.1 eV, so beside a steep edge they take in its tail.", "The rest of the states lies in shells that aren't named, such as most elements' outer s, or in no orbital, as between the atoms. Most metals' empty p shells aren't projected on, so their neighbours' counts and shares take in part of that weight.", "These states are calculated without spin–orbit coupling, which would split Hg 5d, Se 4p and Sn 5p."], "values": {"filled_shells": {"Hg 5d": {"electrons_per_atom": 10.0, "centre_eV": -6.67, "lower_mark_eV": -7.3, "upper_mark_eV": -6.2}, "Sn 5s": {"electrons_per_atom": 1.8, "centre_eV": -6.38, "lower_mark_eV": -9.5, "upper_mark_eV": -1.2}, "Sn 5p": {"electrons_per_atom": 2.0, "centre_eV": null, "lower_mark_eV": null, "upper_mark_eV": -1.6}, "Se 4p": {"electrons_per_atom": 4.5, "centre_eV": -3.15, "lower_mark_eV": -6.6, "upper_mark_eV": -1.2}}, "states_at_the_fermi_level_per_eV_per_atom": 0.057, "mean_states_per_eV_per_atom_in_ranges_from_the_fermi_level": {"−1.5 to 0 eV": 0.35, "−0.3 to 0 eV": 0.055, "0 to 0.3 eV": 0.062, "0 to 1.5 eV": 0.27}, "shares_at_the_fermi_level_percent": {"Sn 5p": 32, "Se 4p": 31, "Sn 5s": 13, "the rest": 23}, "states_at_the_fermi_level_per_eV_per_atom_of_its_element": {"Hg 5d": 0.001, "Sn 5s": 0.023, "Sn 5p": 0.054, "Se 4p": 0.053}}, "structure": {"cell": {"a": 4.089, "b": 13.084, "c": 6.114}, "sites": [["Hg", "4a", 0, 0, 0], ["Sn", "4c", 0, 0.3337, 0.25], ["Se", "4c", 0, 0.6942, 0.25]], "relaxed_in": "r²SCAN+rVV10", "starting_structure": "a calculated one from the Alexandria database"}, "ground_state": {"method": "r²SCAN+rVV10", "program": "our DFT code", "energy_above_hull_meV_per_atom": 67, "magnetic_order": "none"}, "notes_on_the_results": {"notes": ["Part of Sn 5p lies far down, among the s bands, which pull its lower mark down to −11.1 eV, and can pull its centre too, which comes out at −4.10 eV, so neither is given as a value.", "Within 1.5 eV of the Fermi level the density of states, per eV and atom and averaged over about 0.1 eV, is highest (0.55) at −0.70 eV. Within 1.5 eV of the Fermi level it is lowest (0.047) at −0.05 eV.", "The remaining notes are on the crystal's structure and ground state.", "Another structure of this formula, one from Alexandria in space group Cmme, lies 24 meV per atom below the crystal."]}, "run_times": {"this_property": ["Our DFT code, r²SCAN+rVV10 single point with density of states (6 atoms, 486 k-points, 3,179-point k-mesh for the density of states): 23 s on 16 vCPUs (AMD EPYC)."]}}